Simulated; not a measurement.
{"formula": "Ti2S3", "space_group": "R-3", "property": "optical response and colour of a metal", "method": {"name": "r²SCAN", "program": "dft", "known_error": "In our tests on 21 metals, its reflectance near 633 nm missed the measured one by 4 percentage points in the median, but by 19 to 28 in copper, TiN and AuAl₂, and in an earlier test by 38 in VN."}, "notes": ["The spectrum is that of independent particles, without local fields or spin–orbit coupling. The free electrons' damping isn't calculated, but taken as 0.1 eV. The transitions between bands are smeared by 0.1 eV, and their lifetimes, which would smooth peaks and dips, are left out.", "A reflectance is a flat surface's at normal incidence, and the colour is that of its mirror reflection in daylight. They and ε are means over polarisations. The film is free-standing and has that mean ε, and the sunlight is AM1.5G. The sphere is far smaller than the wavelength, and a value for a range is a mean over photon energy. The dip is the lowest clear local minimum from 390 to 750 nm, and its place is only rough.", "The lowest plasmon is taken as the first energy at which ε₁ rises through zero with an ε₂ under 2, or under 5 if that zero is sharp. The strongest peak of energy loss can lie far higher. Over 8 eV ε₁ often grazes zero, so the plasmon can be many eV wide, and another zero could have counted. Its energy hasn't been tested against measurement.", "The remaining notes are on the crystal's structure and ground state.", "The crystal lies 17 meV per atom above another structure of this formula, one built by analogy with a form of Hf₂Se₃, in space group Cc."], "values": {"unscreened_plasma_energy_of_free_electrons_eV": 2.64, "least_unscreened_plasma_energy_over_polarisations_eV": 1.27, "polarisation_of_plasmon_and_onset": "across c", "lowest_plasmon_eV": 8.23, "interband_onset_eV": null, "reflectance_percent": {"450 nm": 29, "550 nm": 34, "633 nm": 28, "650 nm": 28}, "permittivity_at_633_nm": {"ε1": 4.0, "ε2": 6.2}, "dip_in_reflectance": {"wavelength_nm": 650, "reflectance_percent": 28}, "interband_ε2": {"0.5 eV": 29, "0.75 eV": 24, "1 eV": 25, "1.25 eV": 15, "1.5 eV": 9.3, "2 eV": 6.3, "3 eV": 7.2, "5 eV": 8.5}, "colour_CIELAB": {"L*": 63, "a*": -5, "b*": 3, "C*": 6}, "sunlight_absorbed_by_an_opaque_piece_percent": 59, "daylight_through_a_10_nm_film_percent": 48, "width_of_hyperbolic_range_eV": 0.0, "absorption_of_a_small_sphere_in_water_um2_per_um3": {"400 to 700 nm": 17, "700 to 1350 nm": 11}, "mean_interband_ε2_from_800_to_2500_nm": 20}, "structure": {"cell": {"a": 5.947, "c": 17.326}, "sites": [["Ti", "3a", 0, 0, 0], ["Ti", "3b", 0, 0, 0.5], ["Ti", "6c", 0, 0, 0.1663], ["S", "18f", -0.0005, 0.331, 0.4163]], "relaxed_in": "r²SCAN", "starting_structure": "a calculated one from the Alexandria database"}, "ground_state": {"method": "r²SCAN", "program": "dft", "energy_above_hull_meV_per_atom": 17, "magnetic_order": "none"}, "notes_on_the_results": {"notes": ["The free electrons' plasma energy is 2.64 eV (3.1 across c and 1.3 along c). The plasmon is given for light polarised across c, where the crystal conducts best. That polarisation's ε₁ first rises through zero at 1.68 eV, but with an ε₂ of 8.6 that is too damped to count as a plasmon. The lowest zero that is sharp, or has little loss, is the plasmon at 8.23 eV.", "Up to 8 eV, the mean ε₂ of the transitions between bands has local peaks of 8.4 at 2.3 eV and 8.8 at 4.9 eV. For light polarised across c, the ε₂ of the transitions between bands is already over 1 at 0.3 eV, the lowest energy that is looked at, so no onset is given. A clear window, in which it stays under 1 just above the plasmon, is looked for only where the plasmon lies under 5 eV.", "At 633 nm, depending on the polarisation, it reflects 29% across c and 25% along c, a contrast of 4 points.", "Between 0.5 and 5 eV, a small sphere of it in water absorbs with its most prominent peak at 1.72 eV, where its cross-section for each volume is 18 μm² per μm³ and ε is 0.36 + 8.0i for the polarisation that absorbs most. By 5 eV that cross-section has risen further, to 40. The sphere's plasmon needs ε₁ near −3.5 and a small ε₂.", "From 0.3 eV, the lowest energy that is looked at, to 1.01 eV, ε₁ is negative for one polarisation and positive for another, and that is the widest of several such stretches. But to count as hyperbolic it has to be larger in size than ε₂ in both, and no such range is 0.05 eV wide. Within that stretch it comes nearest at 0.44 eV, where ε is −33 + 39i across c and 24 + 38i along c."]}, "run_times": {"this_property": ["r²SCAN single point with independent-particle optics (10 atoms, 432 k-points, 73 empty bands): 12 min on 4 vCPUs (AMD EPYC)."]}}